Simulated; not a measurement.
{"formula": "CuAgAu4", "space_group": "C2/m", "property": "Bader charges", "method": {"name": "r²SCAN, with Bader's analysis of the density", "program": "our DFT code", "known_error": "In our tests on over 100 crystals, our DFT code's and VASP's mean charges of an element differed by 0.01 e in the median, and by about 0.3 e at most, in perchlorates, where our DFT code's match a calculation with all the electrons."}, "notes": ["A Bader charge is not an oxidation state: in a salt it's usually smaller, and in an alloy it also counts how the atoms share the space.", "Our own script averages the atoms' charges, and gives any maximum of the density on a bond between two like atoms of a non-metal or metalloid to those atoms.", "Electrons between the atoms, as in an electride, count as an atom's unless the density has a maximum there.", "The values leave out spin–orbit coupling."], "values": {"mean_charges_e": {"Cu": 0.4, "Ag": 0.25, "Au": -0.16}, "mean_basin_volumes_Å3": {"Cu": 11.8, "Ag": 15.2, "Au": 18.1}}, "structure": {"cell": {"a": 9.115, "b": 4.011, "c": 5.745, "beta": 108.73}, "sites": [["Cu", "2a", 0, 0, 0], ["Ag", "2c", 0, 0, 0.5], ["Au", "4i", 0.3331, 0, 0.1639], ["Au", "4i", 0.3402, 0, 0.6771]], "relaxed_in": "r²SCAN", "starting_structure": "a calculated one from the Alexandria database"}, "ground_state": {"method": "r²SCAN", "program": "our DFT code", "energy_above_hull_meV_per_atom": 29, "magnetic_order": "none"}, "run_times": {"this_property": ["Our DFT code, r²SCAN single point with Bader charges (6 atoms, 972 k-points): 40 s on 4 vCPUs (AMD EPYC)."]}}